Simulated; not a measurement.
{"formula": "ErZnTl", "space_group": "P6_3/mmc", "property": "surface energy and work function", "of": {"face": "(1 1 -2 1)", "termination": "half a plane of Er, with ZnTl at 0.55 Å beneath it as cut"}, "method": {"name": "r²SCAN on a slab", "program": "our DFT code", "known_error": "In our r²SCAN tests, work functions were 0.2 eV too low on average and up to 0.7 (37 faces of 16 crystals), and five elements' mean surface energies within 21% of measurement; compounds' are untested."}, "notes": ["The surface stress is rough: in our test on one face of a metal, it went from 0.8 to 1.9 N/m with the mesh and the thickness.", "The cut leaves half of one plane on each side, and a face that ends in a whole plane can have very different values.", "The cut breaks 14.8 Er–Tl (3.22 Å), 14.8 Er–Zn (3.22 Å), 6.6 Zn–Tl (2.66 Å) and 1.6 Er–Er (3.62 Å) bonds per nm², for the two new faces together.", "The slab is bare and stoichiometric. A learned potential (PET-OMat) chose its cut and starting positions, from which r²SCAN relaxed it, with its middle held. A reconstruction may have been missed, and no other thickness was tried.", "The values leave out spin–orbit coupling.", "The remaining notes are on the crystal's structure and ground state.", "A real form can lie above another if it is made at high pressure or temperature. DFT can also misrank two forms, as r²SCAN puts rutile above anatase, and hcp Co above bcc.", "Er is calculated as trivalent, with its 4f electrons held in the core, so their moment and levels are left out. Its PAW file is pslibrary's, regenerated with an added f projector that was set by agreement with VASP.", "The ground state's values with spin–orbit coupling are our DFT code's without it, plus the changes that VASP finds in r²SCAN, since our DFT code can't add it with our PAW files that hold 4f electrons in the core."], "caution": "Some of these results are doubtful; see the notes after them.", "structure": {"cell": {"a": 4.612, "c": 7.232}, "sites": [["Er", "2a", 0, 0, 0], ["Zn", "2c", "1/3", "2/3", 0.25], ["Tl", "2d", "1/3", "2/3", 0.75]], "relaxed_in": "r²SCAN", "starting_structure": "a calculated one from the Materials Project", "slab": {"atoms": 60, "thickness_A": 11.0, "surface_cell": {"a": 8.58, "b": 14.18, "gamma": 85.4}}}, "values": {"surface_energy_J_per_m2": 1.16, "work_function_eV": 3.88, "tensile_surface_stress_averaged_over_directions_N_per_m": 1.5, "outer_atoms_move_out_from_slab_middle_A": {"Er": -0.26}}, "ground_state": {"method": "r²SCAN", "program": "our DFT code", "energy_above_hull_meV_per_atom": 60, "magnetic_order_without_4f_moments": "none"}, "notes_on_the_results": {"notes": ["Relaxed in a learned potential, the crystal itself gains a little by distorting, which may have lowered this surface energy by up to 0.09 J/m².", "Another cut of this face gives 1.17 J/m², as the mean of its two sides.", "Another cut of this face gives 1.15 J/m², as the mean of its two sides.", "The remaining notes are on the crystal's structure and ground state.", "The crystal lies 60 meV per atom above another structure of this formula, one built by analogy with a form of ErZnGa, in space group P6_3mc."]}, "run_times": {"this_property": ["The learned potential PET-OMat, first guess at the structure, which DFT may not use (6 atoms): 11 s on 4 vCPUs (AMD EPYC).", "The learned potential PET-OMat, screening and relaxations of candidate slabs, 4 runs (at most 112 atoms): from 58 s (1 face) to 5.2 min (13 faces) on 16 vCPUs (AMD EPYC), summing to 8.8 min.", "Our DFT code, r²SCAN relaxation in a fixed cell, 7 runs (cell with vacuum): from 87 s (48 atoms, 20 k-points, 5 steps) to 5.6 min (84 atoms, 8 k-points, 12 steps) on 16 vCPUs (AMD EPYC), summing to 20 min.", "Our DFT code, r²SCAN single point, 12 runs: from 26 s (6 atoms, 1,470 k-points) to 3.2 min (60 atoms, 28 k-points, cell with vacuum) on 16 vCPUs (AMD EPYC), summing to 19 min.", "Together these used 13 vCPU-hours.", "These runs were for 7 cuts of its faces together."]}}